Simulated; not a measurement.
{"formula": "Na2CdF4", "space_group": "Pbam", "property": "spin–orbit splittings at the band edges", "method": {"name": "r²SCAN with spin–orbit coupling", "program": "dft", "known_error": "In our tests on 11 semiconductors with no atom heavier than tellurium, r²SCAN's split-off energies were typically 5% under the measured ones (in Carrier and Wei, arXiv:cond-mat/0403409), while its gaps are usually too narrow, and its spin splittings have had only one test against measurement (Sakano et al., arXiv:1205.3005)."}, "notes": ["The bands, and so the gap, were made self-consistent with spin–orbit coupling, with no atom moved.", "The crystal has an inversion, which with time reversal keeps every level twofold, so no band's spins are split.", "Coordinates of k are in the reciprocal axes of the conventional cell.", "The remaining notes are on the crystal's structure and ground state.", "The gap of a halide in r²SCAN is typically 25 to 35% too narrow, by our tests."], "values": {"r²SCAN_gap_without_the_coupling_eV": 4.71, "r²SCAN_gap_with_the_coupling_eV": 4.71, "valence_top_at": "zone-boundary point k = (0, 0, 0.5)", "conduction_bottom_at": "Γ", "valence_spin_splitting_meV": 0, "valence_spin_splitting_coefficient_α_eV_Å": 0, "conduction_spin_splitting_meV": 0, "conduction_spin_splitting_coefficient_α_eV_Å": 0}, "structure": {"cell": {"a": 5.715, "b": 9.761, "c": 3.367}, "sites": [["Na", "4g", 0.0652, 0.3187, 0], ["Cd", "2b", 0, 0, 0.5], ["F", "4g", 0.2502, 0.54, 0], ["F", "4h", 0.1512, 0.7924, 0.5]], "relaxed_in": "r²SCAN", "starting_structure": "a calculated one, made by putting other elements into a structure from the Materials Project or the Crystallography Open Database and relaxing it with the learned potential PET-OMat"}, "ground_state": {"method": "r²SCAN", "program": "dft", "energy_above_hull_meV_per_atom": 15, "magnetic_order": "none"}, "notes_on_the_results": {"notes": ["Without the coupling, neither edge is a threefold level that lies clear of the other bands, so no split-off energy is given."]}, "run_times": {"this_property": ["r²SCAN+SOC single point with band energies (14 atoms, 60 k-points, with a search for the band edges over many further k-points): 7 s on 16 vCPUs (AMD EPYC)."]}}